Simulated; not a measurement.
{"formula": "BaMg2Al2N4", "space_group": "Cm", "property": "lattice thermal conductivity", "of": {"temperature_K": 600}, "method": {"name": "the phonons' Boltzmann equation with three-phonon, four-phonon and isotope scattering, and wave-like tunnelling between branches, on forces from r²SCAN", "program": "The DFT code, phono3py 4.13 and FourPhonon 1.3, with our own scripts for the force constants", "known_error": "In our test of r²SCAN near 300 K on 44 crystals that are bonded in three dimensions, it lay typically 13% above single crystals' measured values and 50% above polycrystals', and one in ten was off by a factor of 2."}, "notes": ["The crystal is taken as perfectly ordered, and any mixing of its elements on one kind of site, as in a solid solution, would usually lower the conductivity, and greatly if their masses differ widely.", "The conductivity is a mean over directions, for the perfect lattice as it is at 0 K, whether or not that survives to this temperature.", "The force constants were fitted to the forces in 158 randomly displaced supercells, with Born charges found by perturbation theory with r²SCAN.", "The strongest bonds set the cubic forces' share, which says little of a loosely held atom.", "The carriers' medians are weighted by the heat that each mode carries, and that of the free path needn't be the product of the other two. These medians follow whichever modes still carry the heat, so more scattering can raise them.", "Branches are counted from the lowest at each wavevector.", "The phonons' mesh has 1,050 wavevectors, and a listed mode's share of the heat is that of all its equivalent wavevectors together. The modes nearest Γ also stand for the longer waves that the mesh misses, so their shares, and those of the lowest frequencies, depend on the mesh.", "Tunnelling between branches is in the conductivity, and is left out of the shares of the heat and of the medians.", "Wavevectors q are in the reciprocal axes of the conventional cell.", "The remaining notes are on the crystal's structure and ground state.", "The gap in r²SCAN is typically 20 to 30% too narrow, by our tests."], "caution": "The crystal's structure or ground state is in some doubt; see the notes after the results.", "values": {"conductivity_W_per_m_K": 5.9, "conductivity_by_axis_W_per_m_K": {"a": 5.4, "b": 8.0, "c": 4.9}, "principal_conductivities_W_per_m_K": [4.3, 5.4, 8.0], "isotopically_pure_conductivity_W_per_m_K": 5.9, "conductivity_in_100_nm_grains_W_per_m_K": 4.2, "conductivity_by_axis_within_one_100_nm_grain_W_per_m_K": {"a": 3.4, "b": 6.2, "c": 3.2}, "frequency_below_which_heat_is_carried_in_100_nm_grains_cm-1": {"50%": 165, "90%": 401}, "percent_of_heat_by_the_lowest_three_branches_in_100_nm_grains": 45, "lattice_thermal_diffusivity_mm2_per_s": 2.0, "isochoric_heat_capacity_MJ_per_m3_K": 2.95, "heat_carriers": {"median_free_path_nm": 23, "median_speed_km_per_s": 3.5, "median_lifetime_ps": 7.1, "percent_of_heat_capacity_that_carries_half_the_heat": 0.69}, "frequency_below_which_heat_is_carried_cm-1": {"50%": 76, "90%": 363}, "percent_of_heat_by_frequency_cm-1": {"0 to 50": 28, "50 to 100": 30, "100 to 150": 5, "150 to 200": 7, "200 to 250": 7, "250 to 300": 7, "300 to 350": 5, "350 to 400": 4, "400 to 450": 2, "over 450": 5}, "percent_of_heat_by_branch": {"1": 24, "2": 20, "3": 18, "4": 3, "5": 5, "6": 4, "7 to 27": 27}, "modes_that_carry_the_most_heat": [{"branch": 1, "at": "q = (1/5, 0, −1/7)", "equivalent_wavevectors": 2, "frequency_cm-1": 26, "speed_km_per_s": 4.3, "lifetime_ps": 120, "percent_of_heat": 4.4}, {"branch": 3, "at": "q = (0, 1/15, 0)", "equivalent_wavevectors": 2, "frequency_cm-1": 50, "speed_km_per_s": 7.1, "lifetime_ps": 29, "percent_of_heat": 3.2}, {"branch": 3, "at": "q = (1/5, 0, −1/7)", "equivalent_wavevectors": 2, "frequency_cm-1": 48, "speed_km_per_s": 7.3, "lifetime_ps": 23, "percent_of_heat": 2.5}, {"branch": 2, "at": "q = (1/5, 0, −1/7)", "equivalent_wavevectors": 2, "frequency_cm-1": 30, "speed_km_per_s": 4.5, "lifetime_ps": 57, "percent_of_heat": 2.3}, {"branch": 1, "at": "q = (0, 1/15, 0)", "equivalent_wavevectors": 2, "frequency_cm-1": 31, "speed_km_per_s": 4.5, "lifetime_ps": 45, "percent_of_heat": 2.1}, {"branch": 3, "at": "q = (1/5, 1/15, −1/7)", "equivalent_wavevectors": 4, "frequency_cm-1": 68, "speed_km_per_s": 6.2, "lifetime_ps": 13, "percent_of_heat": 2.0}, {"branch": 1, "at": "q = (1/5, 1/15, −1/7)", "equivalent_wavevectors": 4, "frequency_cm-1": 40, "speed_km_per_s": 4.2, "lifetime_ps": 30, "percent_of_heat": 1.9}, {"branch": 2, "at": "q = (1/5, 1/15, −1/7)", "equivalent_wavevectors": 4, "frequency_cm-1": 41, "speed_km_per_s": 4.1, "lifetime_ps": 30, "percent_of_heat": 1.9}], "heat_capacity_weighted_anharmonic_linewidth_percent_of_frequency": 2.2, "cubic_forces_at_classical_thermal_displacements_percent_of_harmonic": 19, "four_phonon_percent_of_heat_carrying_phonons_scattering": 9, "tunnelling_percent_of_conductivity": 8}, "structure": {"cell": {"a": 11.581, "b": 3.387, "c": 8.254, "beta": 134.47}, "sites": [["Ba", "2a", 0, 0, 0], ["Mg", "2a", 0.1838, 0, 0.8214], ["Mg", "2a", 0.3785, 0, 0.5513], ["Al", "2a", 0.6459, 0, 0.4567], ["Al", "2a", 0.8155, 0, 0.1887], ["N", "2a", 0.2256, 0, 0.6176], ["N", "2a", 0.4151, 0, 0.2161], ["N", "2a", 0.6161, 0, 0.8714], ["N", "2a", 0.7601, 0, 0.357]], "relaxed_in": "r²SCAN", "starting_structure": "a calculated one, made by putting other elements into a structure from the Materials Project or the Crystallography Open Database and relaxing it with the learned potential PET-OMat"}, "ground_state": {"method": "r²SCAN", "program": "dft", "energy_above_hull_meV_per_atom": 6, "magnetic_order": "none"}, "notes_on_the_results": {"notes": ["The direction of the lowest principal value lies 3° from the normal to a and b.", "The conductivity would be 10% higher without four-phonon scattering, and 1% lower in the relaxation-time approximation.", "Our own correction for the longest sound waves, which phono3py's mesh samples poorly, gives 14% of the conductivity.", "The grains' walls are taken to scatter every phonon. The conductivity in grains includes 0.46 W/(m K) of tunnelling, which was calculated again with the walls' scattering added to the modes' widths. The values by axis within one grain include tunnelling.", "Tunnelling isn't calculated again for the mean values without four-phonon scattering and with one isotope of each element, but is held at 0.46 W/(m K).", "By the fitted force constants, the lowest optical mode at Γ is 108 cm⁻¹, moving the atoms mostly along b, with 54% of its kinetic energy on Ba, 17% on N, 16% on Al and 14% on Mg; and the lowest mode of the waves that double the cell, at q = (0, 0, 1/2), is 73 cm⁻¹, moving the atoms mostly along b, with 97% of its kinetic energy on Ba. A mode can be low because its atoms are heavy, so these shares needn't show which atom is held most loosely.", "A separate calculation of its harmonic spectrum, by frozen waves, found no imaginary mode at its own wavevectors.", "The remaining notes are on the crystal's structure and ground state.", "The crystal lies 6 meV per atom above another structure of this formula, one from our own calculations in space group P4/m."]}, "run_times": {"this_property": ["Drawing of randomly displaced supercells: 2 s on 4 vCPUs (AMD EPYC).", "r²SCAN single point, 160 runs: from 5 s (27 atoms, 2×2×2 k-mesh) to 23 s (45 atoms, 2×2×2 k-mesh) on 4 vCPUs, summing to 34 min.", "r²SCAN single point, 2 runs (45 atoms, 12 k-points): 8 to 9 s each on 16 vCPUs (AMD EPYC).", "r²SCAN DFPT permittivity and Born charges with their ground state (9 atoms, 144 k-points, further k-points of its own for the field's response): 12 s on 16 vCPUs (AMD EPYC).", "phono3py and FourPhonon, phonon Boltzmann transport with three-phonon scattering and randomly sampled four-phonon processes, after a fit of force constants to given forces (9 atoms, 1,050 three-phonon q-points): 4.7 min on 16 vCPUs (Intel Xeon).", "Together these used 3.6 vCPU-hours."]}}